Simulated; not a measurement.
{"formula": "SrCaMg2In2", "space_group": "P-3m1", "property": "optical response and colour of a metal", "method": {"name": "r²SCAN", "program": "dft", "known_error": "In our tests on 21 metals, its reflectance near 633 nm missed the measured one by 4 percentage points in the median, but by 19 to 28 in copper, TiN and AuAl₂, and in an earlier test by 38 in VN."}, "notes": ["The spectrum is that of independent particles, without local fields or spin–orbit coupling. The free electrons' damping isn't calculated, but taken as 0.1 eV. The transitions between bands are smeared by 0.1 eV, and their lifetimes, which would smooth peaks and dips, are left out.", "A reflectance is a flat surface's at normal incidence, and the colour is that of its mirror reflection in daylight. They and ε are means over polarisations. The film is free-standing and has that mean ε, and the sunlight is AM1.5G. The sphere is far smaller than the wavelength, and a value for a range is a mean over photon energy. The dip is the lowest clear local minimum from 390 to 750 nm, and its place is only rough.", "The lowest plasmon is taken as the first energy at which ε₁ rises through zero with an ε₂ under 2, or under 5 if that zero is sharp. The strongest peak of energy loss can lie far higher. Over 8 eV ε₁ often grazes zero, so the plasmon can be many eV wide, and another zero could have counted. Its energy hasn't been tested against measurement."], "values": {"unscreened_plasma_energy_of_free_electrons_eV": 3.5, "polarisation_of_plasmon_and_onset": "none, as they are those of the mean ε", "lowest_plasmon_eV": 10.7, "interband_onset_eV": null, "reflectance_percent": {"450 nm": 51, "550 nm": 53, "633 nm": 59, "650 nm": 58}, "permittivity_at_633_nm": {"ε1": -5.5, "ε2": 18}, "dip_in_reflectance": {"wavelength_nm": 490, "reflectance_percent": 49}, "interband_ε2": {"0.5 eV": 37, "0.75 eV": 43, "1 eV": 25, "1.25 eV": 24, "1.5 eV": 21, "2 eV": 17, "3 eV": 11, "5 eV": 3.5}, "plasmonic_quality_−ε1/ε2_at_633_nm": 0.31, "colour_CIELAB": {"L*": 78, "a*": 4, "b*": 3, "C*": 5}, "sunlight_absorbed_by_an_opaque_piece_percent": 42, "daylight_through_a_10_nm_film_percent": 32, "width_of_hyperbolic_range_eV": 0.0, "absorption_of_a_small_sphere_in_water_um2_per_um3": {"400 to 700 nm": 21, "700 to 1350 nm": 6.1}, "mean_interband_ε2_from_800_to_2500_nm": 30}, "structure": {"cell": {"a": 5.071, "c": 7.848}, "sites": [["Sr", "1a", 0, 0, 0], ["Ca", "1b", 0, 0, 0.5], ["Mg", "2d", "1/3", "2/3", 0.2961], ["In", "2d", "1/3", "2/3", 0.7206]], "relaxed_in": "r²SCAN", "starting_structure": "a calculated one from the Alexandria database"}, "ground_state": {"method": "r²SCAN", "program": "dft", "energy_above_hull_meV_per_atom": 17, "magnetic_order": "none"}, "notes_on_the_results": {"notes": ["The mean ε₁ first rises through zero at 0.57 eV, but with an ε₂ of 48 that is too damped to count as a plasmon. The lowest zero that is sharp, or has little loss, is the plasmon at 10.70 eV.", "Up to 8 eV, the mean ε₂ of the transitions between bands has a local peak of 47 at 0.6 eV. It is already over 1 at 0.3 eV, the lowest energy that is looked at, so no onset is given. A clear window, in which it stays under 1 just above the plasmon, is looked for only where the plasmon lies under 5 eV.", "The absorption of a small sphere of it in water has no strong, clear peak between 0.5 and 5 eV, but rises to 138 μm² per μm³ by 5 eV. The sphere's plasmon needs ε₁ near −3.5 and a small ε₂.", "From 1.31 eV to 1.67 eV, ε₁ is negative for one polarisation and positive for another, and that is the widest of several such stretches. But to count as hyperbolic it has to be larger in size than ε₂ in both, and no such range is 0.05 eV wide. Within that stretch it comes nearest at 1.56 eV, where ε is −4.8 + 22i across c and 8.5 + 23i along c."]}, "run_times": {"this_property": ["r²SCAN single point with independent-particle optics (6 atoms, 450 k-points, 92 bands, k·p interpolation between the k-points): 53 s on 4 vCPUs (AMD EPYC)."]}}